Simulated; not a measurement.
{"formula": "AuCrGeS3", "space_group": "Cmcm", "property": "a calculation that gave no result", "of": {"calculation": "magnetocrystalline anisotropy", "settings": {"functional": "r2SCAN", "self-consistent": false}}, "method": {"name": "magnetocrystalline anisotropy, for the crystal as relaxed in r²SCAN", "program": "dft"}, "notes": ["The remaining notes are on the crystal's structure and ground state.", "r²SCAN can choose the wrong magnetic order, or give one to a crystal that really has none."], "caution": "The crystal's structure or ground state is in some doubt; see the notes after the results.", "structure": {"cell": {"a": 3.553, "b": 13.511, "c": 9.584}, "sites": [["Au", "4c", 0, 0.3308, 0.25], ["Cr", "4a", 0, 0, 0], ["Ge", "4c", 0, 0.6734, 0.25], ["S", "4c", 0, 0.0469, 0.25], ["S", "8f", 0, 0.3793, 0.0161]], "relaxed_in": "r²SCAN", "starting_structure": "a calculated one from the Open Quantum Materials Database"}, "ground_state": {"method": "r²SCAN", "program": "dft", "energy_above_hull_meV_per_atom": 96, "magnetic_order": "antiferromagnetic"}, "notes_on_the_results": {"notes": ["The anisotropy is not settled, since the spins' response to spin–orbit coupling comes out unstable. An unstable response may be the method's fault, or the calculated collinear order may be no minimum.", "The remaining notes are on the crystal's structure and ground state.", "In rougher runs, whose k-points may differ, another magnetic order lies only 1.7 meV per Cr above the one that is given, and has a gap in r²SCAN that is about 0.5 eV wider.", "Calculated moments can open a gap as narrow as this crystal's in one that is really a metal, as r²SCAN's do in TaSe₂, though a real gap may also be wider."]}, "run_times": {"this_calculation": ["r²SCAN single point with force-theorem magnetic anisotropy, stopped by an error, 3 runs (24 atoms, 32 k-points, spin-polarised): 70 s to 2.5 min each on 16 vCPUs (AMD EPYC), summing to 4.8 min."]}}